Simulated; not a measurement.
{"formula": "Sr4ZnTi3O12", "space_group": "Im-3m", "property": "electric field gradients and quadrupole couplings", "method": {"name": "r²SCAN", "program": "dft", "known_error": "In our tests on 74 crystals, none a known magnet or with a U, 83 quadrupole couplings lay typically 10% from the measured ones, but small ones can be far off, and in four salts with nearly degenerate d orbitals Fe's Mössbauer splittings were mostly 1.6 to 3 times too large."}, "notes": ["The gradients are for atoms at rest. Vzz is the tensor's principal value of largest size. A coupling is the size of eQVzz/h, for the isotope's tabulated quadrupole moment Q (Stone, IAEA, INDC(NDS)-0833, 2021). A site's number counts its element's sites in the structure's order.", "The gradients are those of the magnetic state, whose order, uneven filling of the orbitals or slight distortion can give a site a gradient or an asymmetry that the structure's symmetry forbids. Where it makes a site's atoms differ, the largest is given. An NQR line leaves out the hyperfine field of that order, which would split it.", "The remaining notes are on the crystal's structure and ground state.", "r²SCAN can give a metal moments that are too large, or that the real one lacks, and can choose the wrong order."], "caution": "Some of these results are doubtful; see the notes after them.", "structure": {"cell": {"a": 7.841}, "sites": [["Sr", "8c", 0.25, 0.25, 0.25], ["Zn", "2a", 0, 0, 0], ["Ti", "6b", 0, 0.5, 0.5], ["O", "12d", 0.25, 0, 0.5], ["O", "12e", 0.2567, 0, 0]], "relaxed_in": "r²SCAN", "starting_structure": "a calculated one from the Alexandria database"}, "values": {"sites": {"Sr": {"Vzz_1e21_V_per_m2": -0.48, "asymmetry": 0.0, "isotope": "87Sr", "quadrupole_coupling_size_MHz": 3.55, "highest_NQR_line_MHz": 0.592}, "Zn": {"Vzz_1e21_V_per_m2": 0.0}, "Ti": {"Vzz_1e21_V_per_m2": -1.56, "asymmetry": 0.0, "Vzz_axis": "along ⟨100⟩ (towards a neighbouring O)", "isotope": "49Ti", "quadrupole_coupling_size_MHz": 9.31, "highest_NQR_line_MHz": 1.99}, "O1": {"Vzz_1e21_V_per_m2": 0.28, "asymmetry": 0.0, "isotope": "17O", "quadrupole_coupling_size_MHz": 0.173, "highest_NQR_line_MHz": 0.052}, "O2": {"Vzz_1e21_V_per_m2": 5.51, "asymmetry": 0.0, "isotope": "17O", "quadrupole_coupling_size_MHz": 3.41, "highest_NQR_line_MHz": 1.02}}}, "ground_state": {"method": "r²SCAN", "program": "dft", "energy_above_hull_meV_per_atom": 78, "magnetic_order": "ferromagnetic"}, "notes_on_the_results": {"notes": ["Among the atoms of Ti, Vzz lies along 3 different directions.", "At Sr, O1 and O2, a coarser mesh of k-points may change the gradient by up to a quarter, or by 0.04 × 10²¹ V/m² where it is small.", "The remaining notes are on the crystal's structure and ground state.", "Its largest moments lie on anions, and r²SCAN could have missed a gap that needs a distortion, or an order of the orbitals or charges.", "The ground state's Fermi level lies about 0.6 eV below a gap of about 2.5 eV, with 2 holes between them for every 20 atoms. The crystal's carriers and moments are those of holes in its anions' p bands. A functional without exact exchange spreads such holes too far, and so can a hybrid on the same symmetric structure. A real crystal would probably trap them, on single anions or in bonds between two, and not be a magnetic metal."]}, "run_times": {"this_property": ["r²SCAN single point with electric field gradients, 2 runs (20 atoms, spin-polarised): 19 s (10×10×10 k-mesh) and 21 s (8×8×8 k-mesh) on 16 vCPUs (AMD EPYC)."]}}